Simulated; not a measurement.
{"formula": "Ba3W2O9", "space_group": "R-3c", "property": "refractive index and optical absorption", "method": {"name": "r²SCAN by independent particles, moved to HSE06's gap, without excitons, local fields, phonons or spin–orbit coupling", "program": "dft", "known_error": "In our tests on 54 crystals with direct gaps over 1.2 eV, it missed the refractive index measured below the gap by 3% on average, while Abbe numbers were about a quarter too high, and absorption near the edge was often only half the measured."}, "notes": ["If p, d or f levels of W form a band edge, spin–orbit coupling mixes them, which can brighten a weak or forbidden transition, though not one that parity forbids.", "The onsets share the error of HSE06's gap. In our tests on 35 oxides of early transition metals to which it gave over 4 eV, HSE06's gap was always wider than the measured one, mostly an edge of absorption, by 1.0 eV on average.", "Coordinates of k are in the reciprocal axes of the conventional cell.", "The remaining notes are on the crystal's structure and ground state.", "In a wide-gap oxide of Ti, V, Nb, Ta, Mo or W, the gap in r²SCAN is typically 0 to 15% below the measured edge of absorption, by our tests."], "values": {"refractive_index_at_long_wavelengths": 2.03, "electronic_permittivity": 4.14, "refractive_index_at_589_nm": 2.08, "refractive_index_at_589_nm_by_polarisation": {"across c": 2.11, "along c": 2.0}, "birefringence_at_long_wavelengths": 0.103, "birefringence_at_589_nm": 0.113, "abbe_number": 35, "onset_of_direct_absorption_at_1_per_μm_eV": 5.24, "onset_above_band_gap_eV": 0.2, "onset_of_direct_absorption_at_10_per_μm_eV": 5.41, "direct_absorption_at_589_nm_per_μm": 0, "efficiency_of_an_ideal_solar_cell_0.5_μm_thick_by_direct_absorption_percent": 0.0}, "structure": {"cell": {"a": 10.159, "c": 13.996}, "sites": [["Ba", "18e", 0.3291, 0, 0.25], ["W", "12c", 0, 0, 0.145], ["O", "18e", 0.8549, 0, 0.25], ["O", "36f", -0.0014, 0.1604, 0.0896]], "relaxed_in": "r²SCAN", "starting_structure": "a measured one from the Crystallography Open Database"}, "ground_state": {"method": "r²SCAN", "program": "dft", "energy_above_hull_meV_per_atom": 0, "magnetic_order": "none"}, "notes_on_the_results": {"notes": ["Every transition is moved up by 1.10 eV, which makes the least direct gap 5.08 eV, as in HSE06. The band gap in HSE06 is 5.03 eV, and without phonons nothing is absorbed between the two.", "The transition across r²SCAN's least direct gap, at a point near k = (0.22, 0.09, 0.04), is weak: its Kane energy 2|p|²/m is 0.02 eV, as a mean over polarisations (0.02 across c and 0.00 along c). The first transition at that point whose mean Kane energy is 1 eV or more lies 1.04 eV higher.", "The polarisations' onsets lie close together: their spread, from where one reaches 1 per μm to where all do, is 0.06 eV.", "Up to 12 eV, the mean ε₂, smoothed, has peaks of 6.0 at 6.4 eV, 4.3 at 7.5 eV, 4.7 at 9.0 eV and 5.5 at 9.9 eV."]}, "run_times": {"this_property": ["HSE06 single point with band energies (28 atoms, 3×3×3 k-mesh, bands at 2 k-points): 1.8 min on 16 vCPUs (AMD EPYC).", "r²SCAN single point with independent-particle optics, 2 runs (28 atoms, 50 k-points): 35 s (1 k-point for the optics, 100 empty bands) and 55 min (138 empty bands) on 4 vCPUs (AMD EPYC).", "Together these used 4.2 vCPU-hours."]}}